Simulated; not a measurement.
{"formula": "LiGaSeS", "space_group": "Cc", "property": "refractive index and optical absorption", "method": {"name": "r²SCAN by independent particles, moved to HSE06's gap, without excitons, local fields, phonons or spin–orbit coupling", "program": "dft", "known_error": "In our tests on 54 crystals with direct gaps over 1.2 eV, it missed the refractive index measured below the gap by 3% on average, while Abbe numbers were about a quarter too high, and absorption near the edge was often only half the measured."}, "notes": ["The onsets share the error of HSE06's gap. In our tests on 150 semiconductors to which it gave 1 to 4 eV, HSE06 missed the measured gap by 0.3 eV on average, and was up to about 1 eV too narrow in ionic ones.", "The remaining notes are on the crystal's structure and ground state.", "The gap in r²SCAN is typically 20 to 30% too narrow, by our tests."], "structure": {"cell": {"a": 8.097, "b": 8.101, "c": 6.591, "beta": 126.92}, "sites": [["Li", "4a", 0, 0.1366, 0], ["Ga", "4a", 0.0169, 0.3803, 0.5002], ["Se", "4a", 0.1463, 0.1323, 0.7499], ["S", "4a", 0.1263, 0.3884, 0.2504]], "relaxed_in": "r²SCAN", "starting_structure": "a calculated one, made by putting other elements into a structure from the Materials Project or the Crystallography Open Database and relaxing it with the learned potential PET-OMat"}, "values": {"refractive_index_at_long_wavelengths": 2.24, "electronic_permittivity": 5.03, "refractive_index_at_589_nm": 2.34, "refractive_index_at_589_nm_by_polarisation": {"at 23° from c": 2.32, "along b": 2.34, "at 60° from a": 2.37}, "birefringence_at_long_wavelengths": 0.04, "birefringence_at_589_nm": 0.051, "abbe_number": 17, "onset_of_direct_absorption_at_1_per_μm_eV": 3.7, "onset_above_band_gap_eV": 0.09, "onset_of_direct_absorption_at_10_per_μm_eV": 4.23, "direct_absorption_at_589_nm_per_μm": 0, "efficiency_of_an_ideal_solar_cell_0.5_μm_thick_by_direct_absorption_percent": 0.6}, "ground_state": {"method": "r²SCAN", "program": "dft", "energy_above_hull_meV_per_atom": 3, "magnetic_order": "none"}, "notes_on_the_results": {"notes": ["Every transition is moved up by 0.53 eV, which makes the least direct gap 3.62 eV, as in HSE06. That is also its band gap.", "The transition across r²SCAN's least direct gap, at Γ, is allowed: its Kane energy 2|p|²/m is 3.29 eV, as a mean over polarisations.", "Some polarisation reaches 1 per μm at 3.63 eV, and at 3.88 eV all of them do, a spread of 0.25 eV. The first polarisation lies at 25° from c and the last at 14° from a, 88° apart.", "Up to 11 eV, the mean ε₂, smoothed by 0.1 eV, has a peak of 8.3 at 6.5 eV."]}, "run_times": {"this_property": ["HSE06 single point with band energies (8 atoms, 32 k-points, bands at 3 k-points): 7 s on 16 vCPUs (AMD EPYC).", "r²SCAN single point with independent-particle optics (8 atoms, 5×5×5 k-mesh, 72 bands, k·p interpolation between the k-points): 73 s on 4 vCPUs (Intel Xeon).", "r²SCAN single point with independent-particle optics (8 atoms, 5×5×5 k-mesh, 1 k-point for the optics, 16 empty bands): 32 s on 4 vCPUs (Intel Xeon).", "Together these used 8.9 vCPU-minutes."]}}